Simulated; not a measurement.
{"material": "amorphous SiO₂/largely crystalline HfO₂ with an oxide layer of 75% Sn and 25% Ge", "family": "dipole layers between amorphous silica and largely crystalline hafnia", "design": {"dopant": "Sn", "codopant": "Ge", "share": 25}, "added_cations_1e14_per_cm2": {"Ge": 1.81, "Sn": 5.44}, "method": "Learned potentials made this structure. NEP89 quenched the two films, and PET-MAD relaxed them, and then, with every mass set to 25 u, melted the middle of the stack at 5000 K, held it at 3200 K for 4.5 ps, cooled it to 1400 K in 9 ps and then to 100 K, and relaxed it. r²SCAN at 500 eV (PAW, Γ point, dipole correction) then relaxed it for up to 12 steps, towards 0.12 eV/Å. Atoms tagged 0 stayed where the potentials put them, and those tagged 2 moved as one body. The undoped stacks' and crystalline oxides' values were calculated beforehand in the DFT code, with the same PAW files. A threshold shift is the vacuum step of a blank, which is the same stack with a layer of HfO₂, less this stack's.", "check_against_measurements": "This method missed its check: for six elements, differences between mean shifts were 0.32 V off, where 0.25 was allowed and predicting no change gives 0.44. That supports a large change's direction, and not its size. The other quantities are unchecked. No measured shift was compared for Ge. No measured shift was compared for Sn.", "limits": "There is no silicon channel, gate metal or fixed charge, and the layer was put at the interface by hand. The potentials have no explicit long-range electrostatics. PET-MAD's energies favour large dipoles more than r²SCAN's do, so it probably exaggerates differences between layers. The slab's free faces can set its gap. The melt's height is fixed by an assumed volume for each oxide, which the added thickness mostly repeats.", "note": "This is one small glass. Its step scatters from glass to glass by 0.6 to 1.2 V, depending on the layer, so only the mean of many is a prediction. A state's shares are as the DFT code divides it among the atoms, and another division would give other shares.", "zero_of_the_shifts": "The blank only adds HfO₂ to HfO₂, which should shift nothing, yet its vacuum step lies 0.26 ± 0.05 V from that of the stack with no layer, for an unknown cause. So the zero of these shifts is unsure by about that much, and those from the blank were mostly more negative than the measured ones.", "threshold_shift_of_all_cells_V": {"mean": 0.03, "standard_error": 0.074, "cells": 123, "mean_from_the_stack_with_no_layer": 0.295}, "r2SCAN": {"vacuum_step_hafnia_less_silica_eV": 1.149, "slab_gap_eV": 0.828, "highest_filled_state_shares": {"O": 0.95, "Si": 0.0, "Hf": 0.05, "Ge": 0.0, "Sn": 0.0}, "lowest_empty_state_shares": {"O": 0.58, "Si": 0.06, "Hf": 0.0, "Ge": 0.01, "Sn": 0.35}, "threshold_shift_V": -2.699, "largest_force_left_eV_per_angstrom": 0.881, "dopants": {"Ge": {"effective_coordination_number": 3.78, "oxygen_bond_angstrom": 1.765, "share_of_its_oxygens_on_Si": 0.29, "share_of_its_oxygens_on_Hf": 0.29}, "Sn": {"effective_coordination_number": 5.24, "oxygen_bond_angstrom": 2.06, "share_of_its_oxygens_on_Si": 0.33, "share_of_its_oxygens_on_Hf": 0.56}}, "Si_O_Si_bridges": 42, "oxygens_on_one_Si": 13, "O_O_bonds": 0}, "structure_from_the_learned_potentials": {"cell_angstrom": [10.5, 10.5, 29.0], "elements": "O O Si O O O O O O O Si O O O Si Si O O Si Si O O Si Si O O Si O Si Si O Si Si Si Si Si O Si Si O Si O Si O O O O O Si O O O O O O Si O O O O O O O Si O O Si O O O O O Hf O O Hf O O O O O Hf Hf Hf O Hf O O O O Hf O O O Hf O O Hf Hf O O O O O O O Hf O O O Hf Hf Hf O O O O O O O O Hf O O O Hf Hf Hf O Hf O Hf O O Hf O O O O Hf Hf Hf O O O Ge O Sn Sn O O O Sn O O Ge O O O O Sn O O O O Sn O Sn", "tags": "010111010010110100001001011111000111000000000101000011110111110111111000211212212211112222212211112211211212211121122121221121121222211211221221111111111111111111111111", "positions_angstrom": [[8.918, 8.432, 8.217], [2.187, 1.127, 12.389], [9.775, 1.052, 6.983], [8.053, 0.822, 10.536], [10.237, 6.732, 9.886], [5.765, 10.089, 10.676], [4.837, 8.443, 7.815], [9.636, 5.0, 11.884], [6.283, 1.078, 8.431], [0.777, 1.049, 6.396], [8.54, 7.145, 15.223], [5.702, 6.305, 5.386], [2.958, 10.421, 14.858], [5.341, 6.247, 9.714], [7.134, 6.383, 6.259], [2.49, 10.3, 13.331], [3.78, 4.45, 5.131], [2.109, 9.531, 5.271], [1.842, 8.138, 6.112], [5.511, 2.351, 7.785], [9.748, 8.151, 14.778], [2.535, 3.349, 7.085], [4.111, 5.93, 5.782], [9.597, 0.469, 10.07], [6.579, 3.515, 7.562], [1.119, 9.44, 13.279], [1.513, 1.923, 11.191], [4.743, 7.296, 16.546], [10.172, 8.771, 13.351], [9.241, 8.014, 9.727], [4.159, 5.885, 7.406], [8.142, 3.76, 7.284], [2.794, 3.078, 8.654], [6.869, 8.729, 17.016], [2.418, 4.704, 10.972], [0.063, 6.279, 11.443], [8.94, 2.442, 6.684], [2.239, 0.499, 5.969], [9.228, 8.556, 6.626], [8.087, 7.658, 5.857], [5.133, 6.892, 8.249], [8.111, 5.044, 6.259], [3.501, 2.99, 5.821], [4.367, 2.756, 8.854], [4.866, 2.257, 6.311], [9.995, 1.545, 13.971], [2.849, 6.98, 5.463], [6.524, 5.095, 11.416], [3.508, 9.333, 8.144], [3.264, 0.193, 7.25], [6.653, 6.576, 7.801], [2.259, 8.384, 7.681], [7.853, 7.389, 10.318], [3.967, 4.879, 11.39], [1.649, 6.019, 11.456], [4.439, 9.224, 11.114], [0.204, 7.961, 6.169], [2.382, 4.48, 9.364], [6.025, 2.234, 11.079], [5.241, 5.703, 13.27], [4.824, 7.694, 11.542], [6.923, 4.977, 18.319], [8.663, 4.085, 8.795], [6.423, 0.974, 10.155], [3.494, 9.419, 9.762], [10.194, 7.503, 12.351], [5.092, 6.096, 11.601], [2.063, 1.919, 9.609], [8.933, 6.274, 16.478], [9.102, 10.183, 6.374], [2.8, 1.732, 5.038], [9.939, 0.973, 8.603], [10.336, 8.019, 23.535], [4.379, 7.783, 19.165], [10.422, 5.166, 18.349], [6.836, 2.771, 23.538], [1.242, 2.069, 16.153], [1.589, 4.065, 23.909], [3.336, 1.296, 22.148], [2.707, 4.609, 15.043], [10.334, 9.271, 21.952], [3.336, 2.77, 23.535], [8.464, 1.102, 12.936], [10.366, 3.818, 19.841], [8.178, 6.11, 13.979], [8.784, 1.126, 18.583], [8.586, 1.626, 23.962], [3.336, 6.547, 22.15], [6.837, 6.546, 22.149], [8.585, 9.314, 23.91], [8.586, 5.434, 22.437], [8.822, 10.441, 20.214], [10.337, 6.549, 22.146], [1.585, 1.624, 23.96], [3.311, 9.236, 19.851], [8.676, 1.922, 16.354], [4.666, 2.747, 13.952], [10.497, 9.286, 19.842], [3.336, 8.02, 23.537], [5.086, 1.624, 23.961], [1.67, 7.958, 20.003], [8.584, 5.243, 20.283], [10.336, 1.297, 22.149], [4.983, 2.752, 19.826], [5.102, 5.213, 20.234], [5.087, 6.874, 23.962], [6.804, 3.734, 19.882], [6.835, 9.27, 21.953], [10.335, 4.021, 21.955], [0.078, 10.494, 18.2], [1.422, 6.603, 18.573], [6.861, 0.929, 16.121], [6.838, 8.019, 23.536], [1.564, 5.196, 20.337], [9.007, 9.747, 12.812], [5.082, 4.065, 23.91], [8.583, 4.066, 23.912], [5.551, 9.73, 16.817], [6.836, 1.297, 22.15], [3.279, 2.684, 17.884], [8.588, 6.874, 23.962], [5.086, 0.184, 22.437], [2.037, 7.917, 17.203], [1.614, 10.489, 20.343], [3.336, 4.02, 21.952], [3.259, 3.997, 19.785], [4.817, 1.244, 18.51], [1.585, 0.184, 22.434], [8.522, 2.683, 19.99], [5.086, 5.434, 22.437], [5.085, 9.314, 23.91], [8.585, 0.185, 22.437], [6.836, 4.019, 21.954], [9.922, 7.635, 18.869], [5.139, 6.204, 18.228], [1.584, 9.315, 23.908], [4.852, 0.065, 20.164], [6.801, 1.674, 18.248], [3.336, 9.269, 21.952], [10.336, 2.77, 23.538], [3.43, 8.888, 16.188], [1.585, 5.435, 22.437], [1.585, 6.874, 23.962], [3.173, 5.426, 18.334], [10.266, 2.481, 18.314], [10.17, 2.423, 15.488], [7.238, 8.07, 15.559], [4.104, 6.06, 14.998], [1.53, 1.446, 18.132], [7.929, 9.983, 17.235], [9.862, 9.397, 10.297], [6.945, 7.584, 18.174], [8.586, 6.219, 18.417], [7.811, 3.303, 13.104], [1.651, 3.463, 11.649], [8.958, 4.625, 13.525], [10.444, 1.384, 11.106], [10.003, 4.071, 14.795], [3.707, 9.727, 12.411], [5.038, 1.693, 16.387], [3.862, 3.211, 15.844], [1.685, 2.684, 19.851], [5.065, 4.786, 16.321], [7.042, 0.792, 14.176], [3.104, 10.489, 18.063], [5.806, 3.557, 12.679], [3.264, 7.761, 14.543], [7.491, 5.531, 9.732]]}, "structure_after_r2SCAN": {"cell_angstrom": [10.5, 10.5, 29.0], "elements": "O O Si O O O O O O O Si O O O Si Si O O Si Si O O Si Si O O Si O Si Si O Si Si Si Si Si O Si Si O Si O Si O O O O O Si O O O O O O Si O O O O O O O Si O O Si O O O O O Hf O O Hf O O O O O Hf Hf Hf O Hf O O O O Hf O O O Hf O O Hf Hf O O O O O O O Hf O O O Hf Hf Hf O O O O O O O O Hf O O O Hf Hf Hf O Hf O Hf O O Hf O O O O Hf Hf Hf O O O Ge O Sn Sn O O O Sn O O Ge O O O O Sn O O O O Sn O Sn", "tags": "010111010010110100001001011111000111000000000101000011110111110111111000211212212211112222212211112211211212211121122121221121121222211211221221111111111111111111111111", "positions_angstrom": [[8.918, 8.432, 8.217], [2.254, 1.327, 12.336], [9.775, 1.052, 6.983], [8.084, 0.918, 10.517], [10.27, 6.807, 9.763], [5.877, 10.083, 10.591], [4.837, 8.443, 7.815], [9.622, 5.22, 11.64], [6.283, 1.078, 8.431], [0.777, 1.049, 6.396], [8.65, 7.43, 14.985], [5.702, 6.305, 5.386], [3.032, 10.702, 14.752], [4.947, 6.489, 9.743], [7.134, 6.383, 6.259], [2.634, 10.497, 13.234], [3.78, 4.45, 5.131], [2.109, 9.531, 5.271], [1.842, 8.138, 6.112], [5.511, 2.351, 7.785], [10.01, 8.259, 14.629], [2.535, 3.349, 7.085], [4.111, 5.93, 5.782], [9.606, 0.534, 10.075], [6.579, 3.515, 7.562], [1.298, 9.593, 13.062], [1.499, 2.049, 11.169], [4.979, 7.614, 16.148], [10.358, 8.959, 13.232], [9.239, 8.107, 9.726], [4.159, 5.885, 7.406], [8.142, 3.76, 7.284], [2.794, 3.078, 8.654], [7.052, 9.171, 16.687], [2.467, 4.766, 10.921], [0.216, 6.469, 11.326], [8.94, 2.442, 6.684], [2.239, 0.499, 5.969], [9.228, 8.556, 6.626], [8.087, 7.658, 5.857], [5.133, 6.892, 8.249], [8.111, 5.044, 6.259], [3.501, 2.99, 5.821], [4.367, 2.756, 8.854], [4.866, 2.257, 6.311], [10.165, 1.908, 13.806], [2.849, 6.98, 5.463], [6.485, 5.112, 11.071], [3.508, 9.333, 8.144], [3.264, 0.193, 7.25], [6.653, 6.576, 7.801], [2.259, 8.384, 7.681], [7.914, 7.41, 10.358], [4.002, 4.875, 11.381], [1.767, 6.158, 11.336], [4.523, 9.305, 11.085], [0.204, 7.961, 6.169], [2.412, 4.51, 9.323], [6.032, 2.282, 11.012], [5.4, 5.812, 13.04], [4.872, 7.83, 11.651], [6.977, 5.462, 18.021], [8.663, 4.085, 8.795], [6.449, 1.012, 10.135], [3.518, 9.474, 9.757], [10.311, 7.709, 12.173], [5.108, 6.224, 11.371], [2.023, 1.965, 9.59], [8.862, 6.47, 16.205], [9.102, 10.183, 6.374], [2.8, 1.732, 5.038], [9.939, 0.973, 8.603], [10.44, 8.632, 23.241], [4.439, 8.399, 18.591], [10.51, 5.652, 18.062], [6.939, 3.384, 23.243], [1.468, 2.528, 15.939], [1.692, 4.677, 23.615], [3.439, 1.909, 21.854], [2.74, 4.944, 14.614], [10.438, 9.883, 21.657], [3.439, 3.383, 23.241], [8.635, 1.329, 12.837], [10.462, 4.33, 19.574], [8.256, 6.444, 13.688], [8.887, 1.642, 18.272], [8.69, 2.238, 23.668], [3.439, 7.16, 21.856], [6.94, 7.159, 21.855], [8.688, 9.927, 23.615], [8.69, 6.046, 22.143], [8.926, 10.981, 19.906], [10.44, 7.161, 21.852], [1.688, 2.236, 23.666], [3.434, 9.743, 19.567], [8.795, 2.368, 16.102], [4.639, 2.891, 13.79], [10.563, 9.782, 19.556], [3.44, 8.633, 23.243], [5.189, 2.237, 23.667], [1.768, 8.522, 19.686], [8.65, 5.793, 19.989], [10.439, 1.91, 21.855], [5.097, 3.322, 19.58], [5.186, 5.812, 19.933], [5.19, 7.487, 23.667], [6.899, 4.304, 19.642], [6.938, 9.882, 21.659], [10.438, 4.634, 21.661], [0.16, 10.946, 17.884], [1.495, 7.086, 18.318], [6.856, 1.365, 15.9], [6.941, 8.632, 23.242], [1.656, 5.771, 20.043], [9.171, 9.961, 12.799], [5.185, 4.677, 23.616], [8.686, 4.679, 23.617], [5.713, 10.102, 16.419], [6.94, 1.91, 21.856], [3.315, 3.14, 17.732], [8.692, 7.486, 23.668], [5.189, 0.796, 22.142], [2.094, 8.29, 16.872], [1.719, 11.078, 19.965], [3.439, 4.633, 21.658], [3.342, 4.534, 19.54], [4.912, 1.792, 18.312], [1.688, 0.797, 22.14], [8.607, 3.236, 19.63], [5.189, 6.047, 22.143], [5.188, 9.927, 23.616], [8.688, 0.798, 22.142], [6.939, 4.632, 21.66], [9.992, 8.13, 18.57], [5.212, 6.664, 17.918], [1.687, 9.927, 23.614], [4.95, 0.592, 19.906], [6.876, 2.09, 17.944], [3.439, 9.881, 21.658], [10.439, 3.383, 23.243], [3.606, 9.194, 16.028], [1.688, 6.047, 22.143], [1.688, 7.486, 23.668], [3.261, 5.924, 18.052], [10.443, 2.944, 18.056], [10.345, 2.788, 15.327], [7.476, 8.505, 15.249], [4.182, 6.351, 14.708], [1.659, 1.844, 18.077], [8.053, 10.455, 16.926], [9.888, 9.468, 10.275], [7.081, 8.068, 17.875], [8.662, 6.693, 18.147], [7.855, 3.584, 12.883], [1.547, 3.614, 11.572], [8.934, 4.872, 13.452], [10.438, 1.488, 11.085], [10.092, 4.436, 14.604], [3.875, 10.027, 12.315], [5.031, 2.095, 16.19], [3.71, 3.517, 15.612], [1.758, 3.251, 19.696], [5.002, 5.048, 16.054], [7.124, 1.169, 13.957], [3.25, 10.937, 17.805], [5.756, 3.7, 12.507], [3.348, 8.08, 14.324], [8.147, 5.458, 10.107]]}, "run_times": ["melt and quench of 2 cells with the learned potential PET-MAD, 64 runs (168 atoms): 3,478 to 8,667 s each on 4 vCPUs (AMD EPYC).", "r²SCAN relaxation, 128 runs (168 atoms): 98 to 833 s each on 16 vCPUs (AMD EPYC, Intel Xeon).", "HSE06 single point, 4 runs (168 atoms): 520 to 907 s each on 16 vCPUs (AMD EPYC, Intel Xeon)."]}